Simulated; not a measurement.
{"material": "P6₃/mmc Os(10-10) on P6₃/mmc PtSn(10-10)", "family": "joints between two conductors", "design": {"substrate": "PtSn", "film": "Os", "fit": 1}, "method": "One abrupt interface between two stoichiometric slabs in vacuum, at 0 K, with the film strained to the substrate. Indices are on the axes of each space group's standard setting. Each crystal was relaxed beforehand in r²SCAN+rVV10 in VASP. The learned potential PET-MAD ranked its faces and endings, and with D3 chose the arrangement, and but for magnetic metals and some other magnets set the film's thinning and inner displacements and each slab's far face, which DFT holds as they are. r²SCAN+rVV10 in our DFT code (PAW, 480 eV, dipole correction) relaxed up to 6 Å on each side of the interface, and the same atoms of each slab alone, for up to three pairs of endings. The values are those of the pair with the highest work of separation less the cost of its two cuts, which is the potential's less what the bare slabs gain in DFT.", "check_against_measurements": {"summary": "The works were compared with published values for 30 pairs. The 6 pairs of solid elements, whose values rest on estimated surface energies, were 0.27 J/m² off (root mean square), but the 24 of a metal on a carbide, nitride or boride, mostly measured as liquid drops and then raised by 28% (the median by which the solid metals' calculated surface energies exceed their liquids' measured surface tensions), were 1.3 J/m² too high on average, and their differences hardly beat predicting none (1.15 against 1.26 J/m²). The work functions of 41 faces, nearly all of elements, were 0.31 eV off, and 0.11 eV too low on average. Works between other compounds, and the distance, are unchecked. About a fifth of the library was added after this comparison: most of its magnets, ordered alloys and semimetals, every crystal of over 24 atoms, and those with Pr, Nd or a noble gas.", "properties": {"work of separation": {"bar": "missed, with an error in a change of 1.18 J/m², against a bar of 0.45 and 1.44 for predicting no change", "least_change_taken_as_resolved": "1.45 J/m²"}, "contact potential": {"bar": "missed, with an error in a change of 0.41 eV, against a bar of 0.30 and 0.82 for predicting no change", "least_change_taken_as_resolved": "0.45 eV"}}}, "warnings": ["Nothing tests how far the two crystals would react in time, or whether this interface could be grown. Other faces, endings or oxygen contents can give very different values."], "substrate": {"formula": "PtSn", "space_group": "P6_3/mmc", "lattice_lengths_A": [4.128, 4.128, 5.466], "face": "(10-10)", "cells_in_the_ending": 1, "outer_planes_before_relaxing": "Sn, Pt₂ at 1.2 Å, Sn at 2.4 Å", "on_the_relaxed_bare_face": "each element's outermost atom lies at a depth of 0.0 Å for Sn and 1.1 Å for Pt", "bare_work_function_eV": 4.53}, "film": {"formula": "Os", "space_group": "P6_3/mmc", "lattice_lengths_A": [2.728, 2.728, 4.315], "face": "(10-10)", "cells_in_the_ending": 1, "outer_planes_before_relaxing": "Os, Os at 0.8 Å, Os at 2.4 Å", "note": "The lattice lengths are the unstrained crystal's, and the bare levels the strained film's.", "bare_work_function_eV": 5.24}, "fit": "2 cells of Os(10-10) on 1 of PtSn(10-10), with [0001] along [1-210], in 22.6 Å² and 36 atoms; the film is strained by +0.2% and −4.3% in the plane and +1.2% along its normal", "values": {"work_of_separation_J_per_m2": 3.35, "shortest_distance_across_A": 2.71, "contact_potential_eV": 0.71}, "standard_errors": {}, "definitions": {"work_of_separation_J_per_m2": "The energy to part the interface into two relaxed slabs, with the film still strained.", "shortest_distance_across_A": "The shortest distance between an atom of the substrate and one of the film.", "contact_potential_eV": "The film's work function less the substrate's, on the bare faces that join."}, "search": ["the learned potential PET-MAD, with D3's dispersion, relaxed 32 placings, and has a work of separation of 3.19 J/m² for this one", "PtSn ends, before relaxing and in one cell of its face, in Sn, Pt₂ at 1.2 Å, Sn at 2.4 Å", "Os ends, before relaxing and in one cell of its face, in Os, Os at 0.8 Å, Os at 2.4 Å"], "other_endings": [], "bonding": "shortest distance across 2.71 Å (Os–Sn, the film's atom first); contacts within 1.17 times their covalent radii and 0.7 Å of both atoms' shortest: Os–Sn 17.7 per nm² at 2.71–2.89 Å, Os–Pt 17.7 per nm² at 2.85–3.00 Å", "structure": {"cell_A": [[4.128, 0.0, 0.0], [0.0, 5.466, 0.0], [0.0, 0.0, 38.4]], "symbols": "Sn Pt Pt Sn Sn Pt Pt Sn Sn Pt Pt Sn Sn Pt Pt Sn Os Os Os Os Os Os Os Os Os Os Os Os Os Os Os Os Os Os Os Os", "substrate_atoms": 16, "positions_from_the_learned_potential_A": [[4.13, 1.37, 6.91], [2.06, 5.45, 7.97], [2.06, 2.76, 7.97], [4.13, 4.1, 9.1], [2.07, 1.37, 10.3], [4.13, 5.47, 11.48], [4.13, 2.73, 11.48], [2.06, 4.1, 12.66], [0.0, 1.37, 13.85], [2.06, 5.46, 15.02], [2.06, 2.74, 15.02], [4.13, 4.1, 16.23], [2.06, 1.36, 17.38], [4.12, 0.03, 18.61], [4.12, 2.69, 18.62], [2.05, 4.1, 19.53], [2.04, 2.73, 31.49], [4.11, 1.36, 30.79], [2.05, 1.36, 29.21], [4.11, 5.46, 28.41], [2.05, 2.73, 26.8], [4.11, 1.36, 26.02], [2.05, 1.36, 24.42], [4.11, 5.47, 23.62], [2.05, 2.67, 22.05], [4.11, 1.36, 21.11], [2.04, 5.46, 31.49], [4.11, 4.09, 30.79], [2.05, 4.09, 29.21], [4.11, 2.72, 28.41], [2.05, 5.46, 26.8], [4.11, 4.1, 25.99], [2.05, 4.09, 24.39], [4.11, 2.72, 23.61], [2.05, 0.05, 22.06], [4.11, 4.09, 21.28]], "relaxed_positions_A": [[4.13, 1.37, 6.91], [2.06, 5.45, 7.97], [2.06, 2.76, 7.97], [4.13, 4.1, 9.1], [2.07, 1.37, 10.3], [4.13, 5.47, 11.48], [4.13, 2.73, 11.48], [2.06, 4.1, 12.66], [0.0, 1.37, 13.85], [2.06, 5.47, 15.04], [2.06, 2.73, 15.04], [4.13, 4.1, 16.24], [2.06, 1.36, 17.42], [4.12, 0.03, 18.62], [4.12, 2.7, 18.62], [2.06, 4.1, 19.52], [2.05, 2.73, 31.49], [4.12, 1.36, 30.79], [2.05, 1.36, 29.22], [4.12, 5.46, 28.41], [2.05, 2.73, 26.81], [4.12, 1.36, 26.01], [2.05, 1.36, 24.39], [4.12, 5.47, 23.61], [2.05, 2.68, 22.03], [4.12, 1.36, 21.15], [2.05, 5.46, 31.49], [4.12, 4.09, 30.79], [2.05, 4.09, 29.22], [4.12, 2.73, 28.41], [2.05, 5.46, 26.81], [4.12, 4.09, 25.99], [2.05, 4.09, 24.38], [4.12, 2.72, 23.61], [2.05, 0.04, 22.03], [4.12, 4.09, 21.27]], "largest_force_eV_per_A": 0.015}, "run_times": ["structure search with the learned potential PET-MAD and D3 (36 atoms): 106 s on 16 vCPUs (AMD EPYC).", "r²SCAN+rVV10 relaxation of a slab in our DFT code, 3 runs (16 to 36 atoms): 23 to 77 s each on 16 vCPUs (AMD EPYC, Intel Xeon).", "r²SCAN+rVV10 single point of a slab in our DFT code, 3 runs (16 to 36 atoms): 12 to 55 s each on 16 vCPUs (AMD EPYC)."]}